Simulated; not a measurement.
{"formula": "C10H12CdCl2CuN4O7", "space_group": "P-1", "property": "electric field gradients and quadrupole couplings", "method": {"name": "r²SCAN+rVV10", "program": "dft", "known_error": "In our tests on 74 crystals, none a known magnet or with a U, 83 quadrupole couplings lay typically 10% from the measured ones, but small ones can be far off, and in four salts with nearly degenerate d orbitals Fe's Mössbauer splittings were mostly 1.6 to 3 times too large."}, "notes": ["The gradients are for atoms at rest. Vzz is the tensor's principal value of largest size. A coupling is the size of eQVzz/h, for the isotope's tabulated quadrupole moment Q (Stone, IAEA, INDC(NDS)-0833, 2021). A site's number counts its element's sites in the structure's order.", "The gradients are those of the magnetic state, whose order, uneven filling of the orbitals or slight distortion can give a site a gradient or an asymmetry that the structure's symmetry forbids. Where it makes a site's atoms differ, the largest is given. An NQR line leaves out the hyperfine field of that order, which would split it.", "Our tests had no ²H, and no ¹⁴N in a molecule. Where water or a CH₃, NH₃ or NH₄ group turns, a measured coupling is an average, and can be far smaller.", "The remaining notes are on the crystal's structure and ground state.", "r²SCAN binds monovalent Cu in oxides too weakly against divalent Cu and the metal, by about 0.1 eV for each Cu atom in our test against measurement. So it makes Cu₂O unstable against CuO and Cu, though the real one is stable.", "Without a U, the gap in r²SCAN+rVV10 of a compound with moments on an open d shell can be several times too narrow.", "r²SCAN+rVV10 can choose the wrong magnetic order, or give one to a crystal that really has none."], "caution": "Some of these results are doubtful; see the notes after them.", "structure": {"cell": {"a": 7.021, "b": 10.935, "c": 11.217, "alpha": 68.97, "beta": 89.21, "gamma": 86.3}, "sites": [["Cu", "2i", 0.0997, 0.1855, 0.0438], ["Cd", "2i", 0.4258, 0.343, 0.4675], ["C", "2i", 0.0089, 0.6812, 0.2276], ["C", "2i", 0.1107, 0.5819, 0.3243], ["C", "2i", 0.143, 0.5985, 0.0811], ["C", "2i", 0.1546, 0.6201, 0.9411], ["C", "2i", 0.1787, 0.0252, 0.3176], ["C", "2i", 0.2409, 0.4991, 0.178], ["C", "2i", 0.2677, 0.9152, 0.4109], ["C", "2i", 0.2774, 0.9624, 0.0258], ["C", "2i", 0.2809, 0.942, 0.165], ["C", "2i", 0.3733, 0.8356, 0.2576], ["O", "2i", 0.0493, 0.7167, 0.8685], ["O", "2i", 0.1984, 0.0713, 0.9532], ["O", "2i", 0.2618, 0.5474, 0.9027], ["O", "2i", 0.3591, 0.2907, 0.0299], ["O", "2i", 0.3468, 0.875, 0.9886], ["O", "2i", 0.3801, 0.9381, 0.7294], ["O", "2i", 0.4271, 0.7184, 0.6845], ["N", "2i", 0.0281, 0.6883, 0.1078], ["N", "2i", 0.1856, 0.0366, 0.1961], ["N", "2i", 0.2249, 0.4926, 0.2994], ["N", "2i", 0.3651, 0.822, 0.3809], ["H", "2i", 0.0842, 0.2457, 0.7526], ["H", "2i", 0.1016, 0.5771, 0.4224], ["H", "2i", 0.1039, 0.103, 0.3416], ["H", "2i", 0.26, 0.9031, 0.5109], ["H", "2i", 0.2985, 1.0134, 0.6771], ["H", "2i", 0.3336, 0.4247, 0.1597], ["H", "2i", 0.3438, 0.3835, 0.9753], ["H", "2i", 0.3475, 0.9217, 0.8186], ["H", "2i", 0.3488, 0.6552, 0.7459], ["H", "2i", 0.4117, 0.8012, 0.7021], ["H", "2i", 0.4677, 0.2495, 0.001], ["H", "2i", 0.4557, 0.7605, 0.2334], ["Cl", "2i", 0.157, 0.1865, 0.5376], ["Cl", "2i", 0.3405, 0.4606, 0.627]], "relaxed_in": "r²SCAN+rVV10", "starting_structure": "a measured one from the Crystallography Open Database"}, "values": {"sites": {"Cu": {"Vzz_1e21_V_per_m2": -12.0, "asymmetry": 0.34, "Vzz_axis": "at 84° to its shortest bond (to N)", "isotope": "63Cu", "quadrupole_coupling_size_MHz": 63.7, "highest_NQR_line_MHz": 32.5}, "Cd": {"Vzz_1e21_V_per_m2": 1.76, "asymmetry": 0.85}, "C1": {"Vzz_1e21_V_per_m2": 3.47, "asymmetry": 0.84}, "C2": {"Vzz_1e21_V_per_m2": 3.59, "asymmetry": 0.65}, "C3": {"Vzz_1e21_V_per_m2": -2.29, "asymmetry": 0.92}, "C4": {"Vzz_1e21_V_per_m2": 3.31, "asymmetry": 0.27}, "C5": {"Vzz_1e21_V_per_m2": 3.44, "asymmetry": 0.85}, "C6": {"Vzz_1e21_V_per_m2": 3.46, "asymmetry": 0.83}, "C7": {"Vzz_1e21_V_per_m2": 3.72, "asymmetry": 0.67}, "C8": {"Vzz_1e21_V_per_m2": 3.4, "asymmetry": 0.27}, "C9": {"Vzz_1e21_V_per_m2": -2.22, "asymmetry": 0.95}, "C10": {"Vzz_1e21_V_per_m2": 3.35, "asymmetry": 0.72}, "O1": {"Vzz_1e21_V_per_m2": 9.86, "asymmetry": 0.87, "isotope": "17O", "quadrupole_coupling_size_MHz": 6.1, "highest_NQR_line_MHz": 1.65}, "O2": {"Vzz_1e21_V_per_m2": 9.68, "asymmetry": 0.87, "isotope": "17O", "quadrupole_coupling_size_MHz": 5.99, "highest_NQR_line_MHz": 1.62}, "O3": {"Vzz_1e21_V_per_m2": -13.0, "asymmetry": 0.43, "isotope": "17O", "quadrupole_coupling_size_MHz": 8.03, "highest_NQR_line_MHz": 2.33}, "O4": {"Vzz_1e21_V_per_m2": -13.1, "asymmetry": 0.8, "isotope": "17O", "quadrupole_coupling_size_MHz": 8.13, "highest_NQR_line_MHz": 2.22}, "O5": {"Vzz_1e21_V_per_m2": -12.7, "asymmetry": 0.48, "isotope": "17O", "quadrupole_coupling_size_MHz": 7.86, "highest_NQR_line_MHz": 2.26}, "O6": {"Vzz_1e21_V_per_m2": -13.7, "asymmetry": 0.79, "isotope": "17O", "quadrupole_coupling_size_MHz": 8.49, "highest_NQR_line_MHz": 2.32}, "O7": {"Vzz_1e21_V_per_m2": -14.2, "asymmetry": 0.6, "isotope": "17O", "quadrupole_coupling_size_MHz": 8.81, "highest_NQR_line_MHz": 2.49}, "N1": {"Vzz_1e21_V_per_m2": -6.54, "asymmetry": 0.39, "isotope": "14N", "quadrupole_coupling_size_MHz": 3.23, "highest_NQR_line_MHz": 2.74}, "N2": {"Vzz_1e21_V_per_m2": -6.62, "asymmetry": 0.42, "isotope": "14N", "quadrupole_coupling_size_MHz": 3.27, "highest_NQR_line_MHz": 2.79}, "N3": {"Vzz_1e21_V_per_m2": -8.78, "asymmetry": 0.43, "isotope": "14N", "quadrupole_coupling_size_MHz": 4.34, "highest_NQR_line_MHz": 3.72}, "N4": {"Vzz_1e21_V_per_m2": -8.34, "asymmetry": 0.39, "isotope": "14N", "quadrupole_coupling_size_MHz": 4.12, "highest_NQR_line_MHz": 3.5}, "H1": {"Vzz_1e21_V_per_m2": 2.71, "asymmetry": 0.05, "isotope": "2H", "quadrupole_coupling_size_MHz": 0.187, "highest_NQR_line_MHz": 0.143}, "H2": {"Vzz_1e21_V_per_m2": 2.71, "asymmetry": 0.05, "isotope": "2H", "quadrupole_coupling_size_MHz": 0.187, "highest_NQR_line_MHz": 0.143}, "H3": {"Vzz_1e21_V_per_m2": 2.7, "asymmetry": 0.06, "isotope": "2H", "quadrupole_coupling_size_MHz": 0.187, "highest_NQR_line_MHz": 0.143}, "H4": {"Vzz_1e21_V_per_m2": 2.78, "asymmetry": 0.06, "isotope": "2H", "quadrupole_coupling_size_MHz": 0.192, "highest_NQR_line_MHz": 0.147}, "H5": {"Vzz_1e21_V_per_m2": 3.69, "asymmetry": 0.11, "isotope": "2H", "quadrupole_coupling_size_MHz": 0.255, "highest_NQR_line_MHz": 0.199}, "H6": {"Vzz_1e21_V_per_m2": 2.66, "asymmetry": 0.06, "isotope": "2H", "quadrupole_coupling_size_MHz": 0.184, "highest_NQR_line_MHz": 0.141}, "H7": {"Vzz_1e21_V_per_m2": 3.45, "asymmetry": 0.12, "isotope": "2H", "quadrupole_coupling_size_MHz": 0.238, "highest_NQR_line_MHz": 0.186}, "H8": {"Vzz_1e21_V_per_m2": 3.51, "asymmetry": 0.13, "isotope": "2H", "quadrupole_coupling_size_MHz": 0.243, "highest_NQR_line_MHz": 0.19}, "H9": {"Vzz_1e21_V_per_m2": 3.62, "asymmetry": 0.14, "isotope": "2H", "quadrupole_coupling_size_MHz": 0.25, "highest_NQR_line_MHz": 0.197}, "H10": {"Vzz_1e21_V_per_m2": 2.88, "asymmetry": 0.16, "isotope": "2H", "quadrupole_coupling_size_MHz": 0.199, "highest_NQR_line_MHz": 0.157}, "H11": {"Vzz_1e21_V_per_m2": 3.79, "asymmetry": 0.11, "isotope": "2H", "quadrupole_coupling_size_MHz": 0.262, "highest_NQR_line_MHz": 0.203}, "H12": {"Vzz_1e21_V_per_m2": 2.7, "asymmetry": 0.05, "isotope": "2H", "quadrupole_coupling_size_MHz": 0.187, "highest_NQR_line_MHz": 0.143}, "Cl1": {"Vzz_1e21_V_per_m2": 7.3, "asymmetry": 0.27, "isotope": "35Cl", "quadrupole_coupling_size_MHz": 14.4, "highest_NQR_line_MHz": 7.3}, "Cl2": {"Vzz_1e21_V_per_m2": -5.23, "asymmetry": 0.8, "isotope": "35Cl", "quadrupole_coupling_size_MHz": 10.3, "highest_NQR_line_MHz": 5.68}}}, "ground_state": {"method": "r²SCAN+rVV10", "program": "dft", "energy_above_hull_meV_per_atom": 187, "magnetic_order": "ferromagnetic", "kind_of_order_is_decided_in_this_method": false}, "notes_on_the_results": {"notes": ["By Löwdin's projections, Cu's d orbitals hold 9.28 electrons, and dxy + dx²−y² − (dxz + dyz)/2 − dz² is −0.56, with z along the axis of Vzz. These counts move charge from anions to cations, so they compare only between sites with like neighbours, and to about 0.03 electron. A positive imbalance makes Vzz more positive, but uneven p orbitals, which aren't counted, often outweigh it.", "Where the asymmetry is near 1, Vzz's sign and axis say little.", "The remaining notes are on the crystal's structure and ground state.", "The magnetic order is undecided, since the lowest states are too close to rank with confidence."]}, "run_times": {"this_property": ["r²SCAN+rVV10 single point with electric field gradients (74 atoms, 54 k-points, spin-polarised): 2.5 min on 16 vCPUs (AMD EPYC).", "r²SCAN+rVV10 single point (74 atoms, 54 k-points, spin-polarised): 2.7 min on 16 vCPUs (AMD EPYC).", "Together these used 83 vCPU-minutes."]}}